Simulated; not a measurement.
{"formula": "Rb2CdNp2Se6", "space_group": "C2/m", "property": "electric field gradients and quadrupole couplings", "method": {"name": "r²SCAN+rVV10", "program": "dft", "known_error": "In our tests on 74 crystals, none a known magnet or with a U, 83 quadrupole couplings lay typically 10% from the measured ones, but small ones can be far off, and in four salts with nearly degenerate d orbitals Fe's Mössbauer splittings were mostly 1.6 to 3 times too large."}, "notes": ["The gradients are for atoms at rest. Vzz is the tensor's principal value of largest size. A coupling is the size of eQVzz/h, for the isotope's tabulated quadrupole moment Q (Stone, IAEA, INDC(NDS)-0833, 2021). A site's number counts its element's sites in the structure's order.", "Spin–orbit coupling is left out, which can move the gradients at and beside Np. In our tests it moved some heavy elements' by next to nothing, and Bi's in Bi₂Se₃ by over half.", "The gradients are those of the magnetic state, whose order, uneven filling of the orbitals or slight distortion can give a site a gradient or an asymmetry that the structure's symmetry forbids. Where it makes a site's atoms differ, the largest is given. An NQR line leaves out the hyperfine field of that order, which would split it.", "The remaining notes are on the crystal's structure and ground state.", "A partly filled 5f shell has several states in r²SCAN, and a calculation can end in one that is up to 0.1 eV per atom above the lowest, with another gap and another ranking of the magnetic orders.", "The ground state's moments on neptunium are the spins alone, without the orbital moments that spin–orbit coupling brings. The real moments on neptunium, and their order, may be quite different, or they may vanish.", "r²SCAN puts the filled 5f levels of neptunium too high and the empty ones too low, so the real gap may be much wider than r²SCAN's.", "r²SCAN+rVV10 can choose the wrong magnetic order, or give one to a crystal that really has none."], "structure": {"cell": {"a": 7.19, "b": 12.37, "c": 8.349, "beta": 105.65}, "sites": [["Rb", "4g", 0, 0.162, 0], ["Cd", "2c", 0, 0, 0.5], ["Np", "4h", 0, 0.3333, 0.5], ["Se", "4i", 0.2721, 0, 0.3092], ["Se", "8j", 0.2337, 0.1711, 0.6945]], "relaxed_in": "r²SCAN+rVV10", "starting_structure": "a calculated one from the Alexandria database"}, "values": {"sites": {"Rb": {"Vzz_1e21_V_per_m2": -4.86, "asymmetry": 0.25, "Vzz_axis": "at 45° to its shortest bond (to Se)", "isotope": "87Rb", "quadrupole_coupling_size_MHz": 15.7, "highest_NQR_line_MHz": 7.92}, "Cd": {"Vzz_1e21_V_per_m2": -3.06, "asymmetry": 0.45}, "Np": {"Vzz_1e21_V_per_m2": null}, "Se1": {"Vzz_1e21_V_per_m2": 7.16, "asymmetry": 0.11}, "Se2": {"Vzz_1e21_V_per_m2": 6.14, "asymmetry": 0.35}}}, "ground_state": {"method": "r²SCAN+rVV10", "program": "dft", "energy_above_hull_meV_per_atom": 51, "magnetic_order": "antiferromagnetic"}, "notes_on_the_results": {"notes": ["In 10²¹ V/m², Vzz comes out as −15.8 (asymmetry 0.77) at Np. That isn't given as a value, since the f shell may be partly filled, and this calculation can't be relied on for which of its orbitals are filled."]}, "run_times": {"this_property": ["r²SCAN+rVV10 single point with electric field gradients (22 atoms, 147 k-points, spin-polarised): 6.5 min on 32 vCPUs (Intel Xeon)."]}}